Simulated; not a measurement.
{"formula": "Ca2LaY", "space_group": "P4mm", "property": "plasma frequency and Fermi velocity", "method": {"name": "r²SCAN", "program": "The DFT code and BoltzTraP2 26.3.1", "known_error": "In our tests on 28 metals, its plasma frequencies missed the measured ones by 13% in the median and were mostly too high, most of all in the magnets Fe and FeSn, at 1.7 and 2.6 times the measured."}, "notes": ["BoltzTraP2 interpolated the bands from 140 irreducible k-points. The sums over the Fermi surface are at 300 K, without spin–orbit coupling. The plasma frequency is Drude's, unscreened. All electrons are taken to have one mean free path λ, which isn't calculated. Correlations that make electrons heavier are left out.", "These are the figures of the magnetic order that is given, and can change much with that order.", "The remaining notes are on the crystal's structure and ground state.", "r²SCAN can give a metal moments that are too large, or that the real one lacks, and can choose the wrong order."], "values": {"plasma_frequency_eV": 1.96, "rms_fermi_velocity_1e5_m_per_s": 3.09, "resistivity_times_mean_free_path_1e-16_ohm_m2": 41.3, "lowest_plasma_frequency_eV": 1.43, "highest_plasma_frequency_eV": 2.18, "resistivity_times_mean_free_path_along_best_axis_1e-16_ohm_m2": 32.4, "resistivity_times_mean_free_path_along_worst_axis_1e-16_ohm_m2": 90.6, "spin_polarisation_of_current_percent": -15}, "structure": {"cell": {"a": 3.765, "c": 11.112}, "sites": [["Ca", "1a", 0, 0, 0], ["Ca", "1b", 0.5, 0.5, 0.27], ["La", "1a", 0, 0, 0.5296], ["Y", "1b", 0.5, 0.5, 0.752]], "relaxed_in": "r²SCAN", "starting_structure": "a calculated one from the Alexandria database"}, "ground_state": {"method": "r²SCAN", "program": "dft", "energy_above_hull_meV_per_atom": 47, "magnetic_order": "ferromagnetic"}, "notes_on_the_results": {"notes": ["The plasma frequency is 2.18 eV in the ab plane and 1.43 along c, with a root mean square of 1.96.", "The resistivity times λ is 32.4 × 10⁻¹⁶ Ω m² in the ab plane and 90.6 along c, with a harmonic mean of 41.3.", "The mean plasma frequency is 1.28 eV for the majority spin and 1.49 eV for the minority spin, which add in squares. In these sums the two spins have 0.18 and 0.43 states per eV and atom, with root-mean-square velocities of 3.73 and 2.78 × 10⁵ m/s. With one relaxation time, the current's spin polarisation is 15%, in favour of the minority spin."]}, "run_times": {"this_property": ["r²SCAN single point with band energies, 3 runs (4 atoms, 1,296 k-points, spin-polarised): from 27 s (bands at 140 k-points) to 33 s (bands at 56 k-points) on 16 vCPUs (AMD EPYC), summing to 92 s.", "BoltzTraP2, band interpolation and Boltzmann transport, 2 runs (4 atoms, 11 bands): 3 s (56 irreducible k-points) and 3 s (140 irreducible k-points) on 4 vCPUs (AMD EPYC).", "Together these used 25 vCPU-minutes."]}}